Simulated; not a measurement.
{"formula": "ZnGa2Se4", "space_group": "I-4", "property": "relaxed structure and ground state", "method": {"name": "PBEsol", "program": "VASP 6.6.1", "in_general": "The crystal is relaxed with density functional theory in VASP, a plane-wave PAW code, using PBEsol, a GGA functional, with spin. DFT starts from a learned potential's guess (PET-MAD or PET-OMat) where that lies near the starting structure, and from the starting structure too where the guess goes far. A few collinear magnetic orders are tried wherever a moment survives, and the relaxation keeps the starting symmetry unless such an order lowers it. All this is at 0 K, for perfectly ordered crystals, without zero-point energy, spin–orbit coupling, a Hubbard U or long-range dispersion forces. VASP gives the energies, forces and stresses, and our own optimiser moves the atoms and the cell, with the stress corrected for the finite cutoff."}, "structure": {"cell": {"a": 5.508, "c": 10.864}, "sites": [["Zn", "2a", 0, 0, 0], ["Ga", "2b", 0, 0, 0.5], ["Ga", "2c", 0, 0.5, 0.25], ["Se", "8g", 0.2313, 0.2641, 0.6345]], "relaxed_in": "PBEsol", "starting_structure": "a calculated one from the Materials Project", "before_relaxation": {"space_group": "I-4", "cell": {"a": 5.561, "c": 10.953}, "sites": [["Zn", "2a", 0, 0, 0], ["Ga", "2b", 0, 0, 0.5], ["Ga", "2c", 0, 0.5, 0.25], ["Se", "8g", 0.2357, 0.2572, 0.6322]]}}, "values": {"volume_Å3_per_atom": 23.55, "density_g_per_cm3": 5.25, "formation_energy_eV_per_atom": -0.615, "band_gap_eV": 1.43, "least_direct_gap_eV": 1.43, "magnetic_order": "none"}, "notes_on_the_results": {"notes": ["Relaxed ZnGa₂Se₄: space group I-4, 7 atoms in the primitive cell, 23.55 Å³ per atom, 5.25 g/cm³", "Neighbours: Zn has 4 Se at 2.45 Å [ZnSe₄ tetrahedron]. Ga1 has 4 Se at 2.42 Å [GaSe₄ tetrahedron]. Ga2 has 4 Se at 2.43 Å [GaSe₄ tetrahedron, angles 106 to 118°]. Se has 2 Ga at 2.42 and 2.43 Å and 1 Zn at 2.45 Å. The shortest Zn–Ga distance is 3.87 Å and Ga–Ga 3.87 Å.", "Formation energy: −0.615 eV per atom, from hcp Zn (space group P6_3/mmc), α-Ga (space group Cmce) and trigonal Se (space group P3_121).", "Magnetism: no moments survive from a start with parallel spins.", "Band gap (PBEsol): 1.43 eV, direct, at Γ."]}, "run_times": {"this_calculation": ["VASP, PBEsol single point, 2 runs (7 atoms): 15 s (128 k-points) and 21 s (32 k-points, spin-polarised, light settings) on 16 vCPUs (AMD EPYC).", "The learned potential PET-OMat, finite-difference Hessian to precondition DFT's relaxation (7 atoms): 8 s on 4 vCPUs (AMD EPYC).", "VASP, PBEsol relaxation (7 atoms, 32 k-points, 3 steps): 25 s on 16 vCPUs (Intel Xeon).", "VASP, PBEsol single point with band energies (7 atoms, 4×4×4 k-mesh, bands at 93 k-points): 35 s on 16 vCPUs (Intel Xeon).", "Together these used 26 vCPU-minutes."]}}